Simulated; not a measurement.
{"formula": "Fe6O7F5", "space_group": "C2", "property": "refractive index and optical absorption", "method": {"name": "r²SCAN+U by independent particles, moved to HSE06's gap, without excitons, local fields, phonons or spin–orbit coupling", "program": "dft", "known_error": "We have no test on magnets, and in our tests on 54 other crystals with direct gaps over 1.2 eV, it missed the refractive index measured below the gap by 3% on average."}, "notes": ["In a magnet one shift for all transitions is crude, and those within an ion's own shell, which colour many such crystals, are missing.", "The onsets share the error of HSE06's gap. In our tests on 44 magnetic insulators of 3d metals, HSE06 missed the measured gap, mostly an edge of absorption, by 0.7 eV on average, and was usually too wide.", "Coordinates of k are in the reciprocal axes of the conventional cell.", "The remaining notes are on the crystal's structure and ground state.", "In our tests on oxides, the gap in r²SCAN with a U missed measured ones by 0.5 eV on average, and was about as often too wide as too narrow.", "r²SCAN+U can choose the wrong magnetic order, or give one to a crystal that really has none."], "caution": "The crystal's structure or ground state is in some doubt; see the notes after the results.", "structure": {"cell": {"a": 6.88, "b": 6.4, "c": 8.923, "beta": 90.33}, "sites": [["Fe", "2a", 0, 0, 0], ["Fe", "2b", 0, 0.5313, 0.5], ["Fe", "4c", 0.0104, 0.0344, 0.3277], ["Fe", "4c", 0.0409, 0.5386, 0.8255], ["O", "2a", 0, 0.7108, 0], ["O", "4c", 0.0046, 0.3393, 0.6565], ["O", "4c", 0.0057, 0.7272, 0.6548], ["O", "4c", 0.1863, 0.0287, 0.1659], ["F", "2a", 0, 0.3225, 0], ["F", "4c", 0.1932, 0.0335, 0.5026], ["F", "4c", 0.1986, 0.0266, 0.832]], "relaxed_in": "r²SCAN+U (U = 2.5 eV on Fe)", "starting_structure": "a calculated one from the Materials Project"}, "values": {"refractive_index_at_long_wavelengths": 2.26, "electronic_permittivity": 5.09, "refractive_index_at_589_nm": 2.94, "refractive_index_at_589_nm_by_polarisation": {"along a": 2.04, "along b": 3.12, "along c": 3.47}, "birefringence_at_long_wavelengths": 0.475, "birefringence_at_589_nm": 1.432, "abbe_number": null, "onset_of_direct_absorption_at_1_per_μm_eV": 2.16, "onset_above_band_gap_eV": 0.37, "onset_of_direct_absorption_at_10_per_μm_eV": 2.18, "direct_absorption_at_589_nm_per_μm": 0, "efficiency_of_an_ideal_solar_cell_0.5_μm_thick_by_direct_absorption_percent": 15.3}, "ground_state": {"method": "r²SCAN+U", "program": "dft", "energy_above_hull_meV_per_atom": 51, "magnetic_order": "ferrimagnetic"}, "notes_on_the_results": {"notes": ["Every transition is moved up by 1.04 eV, which makes the least direct gap 2.16 eV, as in HSE06. The band gap in HSE06 is 1.79 eV, and without a phonon or the flip of a spin nothing is absorbed between the two.", "The transition across r²SCAN+U's least direct gap, at a point near k = (0.02, 0.4, −0.5), is weak: its Kane energy 2|p|²/m is 0.56 eV, as a mean over polarisations. The first transition at that point whose mean Kane energy is 1 eV or more lies 2.53 eV higher. But absorption is strong just above that gap, so the transition across the least direct gap doesn't describe the edge.", "Some polarisation reaches 1 per μm at 2.16 eV, and at 2.36 eV all of them do, a spread of 0.20 eV. The first polarisation lies along c and the last at 3° from a, 87° apart.", "Up to 9 eV, the mean ε₂, smoothed by 0.1 eV, has peaks of 4.8 at 2.3 eV, 5.4 at 4.6 eV and 3.1 at 7.4 eV.", "The mean index doesn't rise from 656 nm to 486, where it is 2.58 and 2.37, so it has no Abbe number.", "Sunlight (AM1.5G) offers 19.8 mA/cm² above the band gap of 1.79 eV, of which a film 500 nm thick on a mirror, with no reflection at its front, absorbs 11.3 by direct transitions. With only the radiative loss of a perfect absorber with that gap, a film's efficiency would be 15.3%.", "The remaining notes are on the crystal's structure and ground state.", "In rougher runs, whose k-points may differ, another magnetic order lies only 0.9 meV per Fe above the one that is given, and has a gap in r²SCAN+U that is about 0.5 eV wider."]}, "run_times": {"this_property": ["HSE06 single point with band energies (18 atoms, 48 k-points, bands at 7 k-points, spin-polarised): 70 s on 16 vCPUs (Intel Xeon).", "r²SCAN+U single point with independent-particle optics (18 atoms, 196 k-points, 98-point k-mesh for the optics, 164 bands, k·p interpolation between the k-points, spin-polarised): 87 s on 16 vCPUs (Intel Xeon).", "r²SCAN+U single point with independent-particle optics (18 atoms, 196 k-points, 1 k-point for the optics, 53 empty bands, spin-polarised): 89 s on 16 vCPUs (Intel Xeon).", "Together these used 66 vCPU-minutes."]}}